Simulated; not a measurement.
{"formula": "LiPbNpO5", "space_group": "C2/c", "property": "effective masses", "method": {"name": "r²SCAN without spin–orbit coupling or phonons, as the bare bands' conductivity masses, averaged over each edge's carriers at 300 K", "program": "The DFT code and BoltzTraP2 26.3.1"}, "notes": ["A carrier's mass is the harmonic mean over directions.", "The distance to the next band is the least at one k-point, among the states within 0.1 eV of the edge.", "A density-of-states mass gives the effective density of states at 300 K, and can lie under the conductivity mass where a band isn't parabolic.", "Values are capped at 50 mₑ. A heavier mass is only rough, and the interpolation's noise can make it far too light.", "In reality an actinide's 5f bands are much changed by spin–orbit coupling and by correlation, which are left out, so the figures for any edge that is made of them are only a rough guide.", "Coordinates of k are in the reciprocal axes of the conventional cell.", "The remaining notes are on the crystal's structure and ground state.", "Where empty 5f levels set the gap, that in r²SCAN can be far narrower than a hybrid functional's, and we haven't tested it against measurement.", "With spin–orbit coupling a gap in r²SCAN is usually too narrow, so it needn't be nearer the real one than the gap without."], "caution": "Some of these results are doubtful; see the notes after them.", "values": {"electron_mass_mₑ": "over 50", "electron_masses_by_direction_mₑ": {"at 3° from the normal to the ab plane": "over 50", "at 3° from a": "over 50", "along b": "over 50"}, "electron_density_of_states_mass_mₑ": 25, "effective_density_of_conduction_states_at_300_K_per_cm3": 3.1e+21, "conduction_bottom_at": "Γ", "distance_to_the_next_conduction_band_eV": 0.0, "hole_mass_mₑ": 3.1, "hole_masses_by_direction_mₑ": {"at 5° from [10−1]": 1.5, "along b": 6.8, "at 3° from [101]": 7.2}, "hole_density_of_states_mass_mₑ": 8.6, "effective_density_of_valence_states_at_300_K_per_cm3": 6.3e+20, "valence_top_at": "near k = (0.58, 0.29, −0.59)", "distance_to_the_next_valence_band_eV": 0.1}, "structure": {"cell": {"a": 7.083, "b": 9.531, "c": 8.07, "beta": 115.49}, "sites": [["Li", "4e", 0, 0.0561, 0.25], ["Pb", "4e", 0, 0.4322, 0.25], ["Np", "4c", 0.25, 0.25, 0], ["O", "4e", 0, 0.6747, 0.25], ["O", "8f", 0.0556, 0.1919, 0.0877], ["O", "8f", 0.2471, 0.4439, 0.0957]], "relaxed_in": "r²SCAN", "starting_structure": "a calculated one from the Alexandria database"}, "ground_state": {"method": "r²SCAN", "program": "dft", "energy_above_hull_meV_per_atom": 77, "magnetic_order": "none"}, "notes_on_the_results": {"notes": ["Electrons, whose edge lies at Γ: 84 mₑ at 3° from the normal to the ab plane, 120 at 3° from a and 140 along b, with a harmonic mean of 110. Their density-of-states mass, with all bands and valleys, is 24.8 mₑ. At the edge's own wavevector, the next band lies 0.06 eV higher. Among the states within 0.1 eV of the edge, that vertical distance falls to zero.", "HSE06 puts the valence top at zone-boundary point k = (0.5, 0.5, −0.5), so the holes' masses may differ from these.", "The gap of these bands, 1.32 eV, is well under HSE06's with spin–orbit coupling, 2.58, so their edges may be other states than the real ones, or have other shapes."], "on_the_method": {"known_error": "We have no test on bands as narrow as its electrons' and holes', whose masses depend strongly on the functional, and whose real carriers often hop as small polarons."}}, "run_times": {"this_property": ["r²SCAN single point with band energies, 5 runs (16 atoms, 45 k-points): from 14 s (bands at 260 k-points) to 39 s (bands at 320 k-points) on 16 vCPUs, summing to 1.8 min.", "r²SCAN single point with band energies (16 atoms, 45 k-points, bands at 1 k-point): 18 s on 4 vCPUs (Intel Xeon).", "BoltzTraP2, band interpolation and Boltzmann transport (16 atoms, 6 bands, 593 irreducible k-points): 7 s on 4 vCPUs (Intel Xeon).", "Together these used 30 vCPU-minutes."]}}